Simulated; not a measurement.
{"formula": "CaSe2O5", "space_group": "Pbcn", "property": "band gap under pressure", "method": {"name": "r²SCAN, from cells of slightly less and more volume with the shape and atoms relaxed, at 0 K", "program": "dft", "known_error": "In our tests of r²SCAN on nine mostly stiff crystals without moments, the gap's dE/d ln V was on average 1.0 eV from the measured one and its dE/dP 7 meV per GPa, though a soft crystal's error per GPa can be many times that."}, "notes": ["The remaining notes are on the crystal's structure and ground state.", "The gap in r²SCAN is typically 20 to 30% too narrow, by our tests."], "caution": "Some of these results are doubtful; see the notes after them.", "values": {"gap_slope_with_pressure_meV_per_GPa": 13.5, "gap_slope_with_log_volume_eV": -0.61, "least_direct_gap_slope_with_log_volume_eV": -0.61, "hydrostatic_bulk_modulus_GPa": 45.2}, "structure": {"cell": {"a": 6.875, "b": 11.176, "c": 6.808}, "sites": [["Ca", "4c", 0, 0.0576, 0.25], ["Se", "8d", 0.1239, 0.3429, 0.0502], ["O", "4c", 0, 0.4242, 0.25], ["O", "8d", 0.1754, 0.0708, 0.5452], ["O", "8d", 0.1968, 0.2197, 0.1639]], "relaxed_in": "r²SCAN", "starting_structure": "a calculated one from the Alexandria database"}, "ground_state": {"method": "r²SCAN", "program": "dft", "energy_above_hull_meV_per_atom": 13, "band_gap_eV": 3.89, "magnetic_order": "none"}, "notes_on_the_results": {"notes": ["With 2% less and more volume (steps of 0.02 in ln V), and the shape and atoms relaxed, the pressure changes by +0.94 and −0.86 GPa, which is a bulk modulus of 45.2 GPa. Each 1% of volume changes a by 0.29%, b by 0.35% and c by 0.36%.", "The r²SCAN gap changes by +12 meV when squeezed and by −12 meV when stretched, so dE/d ln V is −0.61 eV and dE/dP is 13.5 meV per GPa.", "The gap stays direct, so the least direct gap has nearly the same slope.", "A slope of under 1 eV in the volume is within the method's error, so even its sign is unsure.", "The remaining notes are on the crystal's structure and ground state.", "The crystal lies 13 meV per atom above another structure of this formula, a measured one (COD 2106897) in space group Pbca."]}, "run_times": {"this_property": ["r²SCAN relaxation in a fixed cell, 8 runs (32 atoms, 72 k-points): from 15 s (4 steps) to 65 s (6 steps) on 16 vCPUs, summing to 5.7 min.", "r²SCAN single point with band energies, 3 runs (32 atoms, 18 k-points, bands at 33 k-points): 8 to 23 s each on 16 vCPUs, summing to 42 s.", "Together these used 1.7 vCPU-hours."]}}